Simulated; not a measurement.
{"formula": "Ca2Ir3PtGe4", "space_group": "P-4m2", "property": "Mössbauer parameters", "of": {"nucleus": "193Ir"}, "method": {"name": "r²SCAN", "program": "dft", "known_error": "These runs use's own PAW data, which differ from the ground state's."}, "notes": ["Spin–orbit coupling is left out, which can move the gradients at and beside Ir and Pt. In our tests it moved some heavy elements' by next to nothing, and Bi's in Bi₂Se₃ by over half."], "structure": {"cell": {"a": 4.174, "c": 10.369}, "sites": [["Ca", "2g", 0, 0.5, 0.2534], ["Ir", "1a", 0, 0, 0], ["Ir", "2g", 0, 0.5, 0.6289], ["Pt", "1b", 0.5, 0.5, 0], ["Ge", "1c", 0.5, 0.5, 0.5], ["Ge", "1d", 0, 0, 0.5], ["Ge", "2g", 0, 0.5, 0.8645]], "relaxed_in": "r²SCAN", "starting_structure": "a calculated one from the Alexandria database"}, "values": {"sites": {"Ir1": {"isomer_shift_mm_per_s": -0.66, "quadrupole_splitting_mm_per_s": 0.26, "Vzz_1e21_V_per_m2": 1.7, "asymmetry": 0, "Vzz_axis": "along c"}, "Ir2": {"isomer_shift_mm_per_s": 0.94, "quadrupole_splitting_mm_per_s": -1.89, "Vzz_1e21_V_per_m2": -12.2, "asymmetry": 0.1, "Vzz_axis": "along c (towards a neighbouring Ge)"}}, "mean_isomer_shift_mm_per_s": 0.41}, "ground_state": {"method": "r²SCAN", "program": "dft", "energy_above_hull_meV_per_atom": 58, "magnetic_order": "none"}, "notes_on_the_results": {"notes": ["The parameters are for atoms at rest. Velocities are for the γ ray of 73 keV. The splitting has the sign of eQVzz, for the ground level's tabulated quadrupole moment Q of +751 mb (Stone, IAEA, INDC(NDS)-0833, 2021). A site's number counts its element's sites in the structure's order.", "By Löwdin's projections in the DFT code, Ir1's d orbitals hold 8.12 electrons, and dxy + dx²−y² − (dxz + dyz)/2 − dz² is −0.18, with z along the axis of Vzz; Ir2's d orbitals hold 8.18 electrons, and dxy + dx²−y² − (dxz + dyz)/2 − dz² is +0.01, with z along the axis of Vzz. These counts move charge from anions to cations, so they compare only between sites with like neighbours, and to about 0.03 electron. A positive imbalance makes Vzz more positive, but uneven p orbitals, which aren't counted, often outweigh it.", "The isomer shift is against Ir metal, from the density at the nucleus by a straight line that is fitted to the measured shifts of 7 sites. So few sites make the known error itself unsure, and five of them are complex ions, which we calculated in salts of our own choice."]}, "run_times": {"this_property": ["r²SCAN single point with electric field gradients (10 atoms, 2,250 k-points): 2.8 min on 4 vCPUs (Intel Xeon).", "r²SCAN single point with electric field gradients on a coarser k-mesh as a check (10 atoms, 1,014 k-points): 2.1 min on 4 vCPUs (Intel Xeon).", "r²SCAN single point (10 atoms, 486 k-points): 46 s on 4 vCPUs (AMD EPYC).", "Together these used 23 vCPU-minutes."]}}